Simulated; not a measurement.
{"film": "amorphous In–Zn oxide (In:Zn = 1:5)", "defect": "two H in an oxygen vacancy", "method": "Plane-wave PAW DFT in our DFT code, at the one k-point (¼, ¼, ¼) and at the film's own fixed lattice. r²SCAN found the structures, with the middle of a smooth cutoff at 330 eV in the searches and then at 540 eV. HSE06, DD-PBE0 and HISS are single points at those structures, at 510 eV. DD-PBE0 has 1/ε∞ = 0.253 of exact exchange, by the film's calculated ε∞, and HISS is a double range-separated hybrid. An even number of electrons was relaxed without spin, and then tested for a lower magnetic state in r²SCAN, but in the hybrids only at saddles with a narrow gap. \"HSE06, relaxed\" is no single point, but has each structure converged again in HSE06. At each charge DFT relaxed starting structures about the site, and for a full shell that stayed there a learned potential proposed more. The lowest form at the site was taken, which needn't be the lowest in the cell. Where hops were searched, it then settled, step by step, into any lower minimum that it reaches with its electrons kept, either over less than 0.2 eV or, if that minimum is no hop away, by a way no higher than its lowest hop. Values are for the settled form unless they say otherwise. At charge 0 only forms with both H on metals were searched, and others may lie lower. At +2, which was searched less widely, the pair is H₂, or one H on metal with a hydroxyl near it. A formation energy has the Fermi level at the conduction edge, counts O from ½O₂ and H from ½H₂ at rest, and has Kumagai and Oba's correction for a charge's images. A level (q/q′) is the Fermi level at which those charges tie. Levels are counted from the same method's conduction edge in the perfect cell, with its atoms at rest, so a negative one is in the gap and a positive one in the band. A hop moves an O or H by over 1.5 Å to another site, or changes what an H is bonded to. It keeps any trapped electrons at every minimum and saddle on its way, and in r²SCAN has a barrier back of at least 0.15 eV. Its barrier is r²SCAN's highest saddle over the start, with no zero-point energy or correction for images. Where it has several, those within 0.1 eV of that one were tested too, and some lower ones, as where its prefactor is large. Its rate adds the waiting time over any of them that lengthens the wait by a quarter or more in some method. An untested one may still be the slowest. A rate is along that one way, and counts no time in any minimum but the start. A hop's end may fall further. A single hop may be undone, so these aren't the activation energies of diffusion. Rates are from harmonic transition-state theory with quantum modes and no thermal expansion, times Skodje and Truhlar's tunnelling factor for a parabolic barrier. A prefactor is one saddle's rate divided by exp(−barrier/kT), so it includes the zero-point energy, which the barrier leaves out. Every method's rate has r²SCAN's prefactor, in which any other mode within 15 cm⁻¹ of zero counts as 15. A site that has no such form, as one that traps nothing, has no value. A hop is a site's lowest of its sort in r²SCAN, even where the defect would sooner ionise. A site has no value where none of that sort was converged, and may have none where its search suggests a lower one, so those that have one needn't be typical. Nor has it one in a method in which the hop is shallow, with a filled level at its start or a counted saddle over the conduction edge or within 0.3 eV of it. Two sites of a cell that give the same values, as where they lead to one form, count once. Each quantity is over the sites that have it in all the methods shown, and a method that lacks over a fifth of its sites isn't shown. Sites are grouped by the metals about the vacant site, the hydroxyl's O or the hydride, and for a level about the O that was taken out.", "film's_making": "The film is modelled by 6 cubic, periodic and stoichiometric cells of 150 atoms, with no surface and no hydrogen of their own. A learned potential cooled each from a melt, at 30 K/ps from 1,900 to 700 K, at no pressure. Most compositions were cooled more slowly, but those like this one then tend to crystallise. 2 more of this film's cells were dropped for beginning to crystallise. r²SCAN relaxed the cells to zero pressure, though a cube keeps a shear stress of about 1 GPa, and aged them: it put a vacancy (neutral, and +2) or a proton at each O, or a hydride beside each metal atom, relaxed, undid that and relaxed again, and kept any form that was over 0.04 eV lower with no O–O or metal–metal bond. A wider search can still find lower ones. A sputtered or ALD film isn't made so, and its structure may differ.", "known_errors": {"levels": "At 34 sites r²SCAN's search was repeated with twice the effort and another seed. Of their 60 forms, 49 kept their energy within 0.05 eV. Seven came out lower, by up to 0.4 eV (about 30% of r²SCAN's gap), and four higher, by up to 0.75. Forms in five compositions were relaxed again in cells eight times as large, in r²SCAN at the lower cutoff and with no new search. Some bare vacancies then gave their electrons to the band, and fell by 0.4 to 1.5 eV (30% of r²SCAN's gap or more), so the small cell can hold forms that a film wouldn't. They were all three neutral ones whose filled level lay within 0.3 eV of the conduction edge, three of 13 from there to 0.7, and seven of nine at +1 within 0.6, but none of 13 deeper forms. With electrons kept at the defect, 39 levels moved by 0.05 eV (root mean square; 4% of that gap), and 81 formation energies by 0.06, but 20 others, in which more than five atoms move over 0.5 Å, by 0.18 (15%). At the same structures, 16 r²SCAN levels differed in VASP by 0.04 eV, and 40 formation energies by 0.07 (root mean squares; 3 and 5% of the gap). From each method's conduction edge, 29 levels lay on average 0.57 eV higher in r²SCAN than in the RPA with G₀W₀'s edge, and 0.40 higher in HSE06 (19 and 14% of G₀W₀'s gap). DD-PBE0's and HISS's differed from the RPA's by 2 and 5% of it (root mean squares), though their gaps are 17% wider.", "hops": "At 34 sites r²SCAN's search was repeated with twice the effort and another seed. Of their 50 lowest barriers, 37 stayed within 0.05 eV. The rest moved by a median of 24%, and three several-fold, mostly as the defect began in another form. At the full cutoff and with opposite finite differences, 12 hops' r²SCAN prefactors moved by 0.08 of a decade (root mean square; 20%), but the harmonic approximation itself wasn't tested. Converged again in cells eight times as large, in r²SCAN at the lower cutoff, 61 barriers moved by 0.10 eV (root mean square; 12% of their mean), and most where the defect rearranges the film widely. Nine more had saddles whose filled level lay over r²SCAN's conduction edge or within 0.3 eV of it, and at least four of those ionised. Even with their electrons kept at the defect, the nine fell by 25% on average (17% in HSE06 at those structures), and two by over 75%. At the same structures, 31 r²SCAN barriers differed in VASP by 0.05 eV (root mean square; 6%). Against the RPA at the same structures, 36 barriers of defects with H were on average 12% lower in r²SCAN, and 7 to 8% in HSE06 and DD-PBE0, while HISS's scattered by 12%. For 24 of bare vacancies, the root mean square difference was 5% in HSE06 and DD-PBE0, 10% in r²SCAN and 14% in HISS."}, "lab_check": {"levels": "We found no measured thermodynamic level or formation energy of this defect in an amorphous film, so those and their trends with composition are unchecked. HSE06's gap of amorphous InGaZnO₄ is 21% under measured ones, and DD-PBE0's and HISS's are 8 to 9% over.", "hops": "We found no measured barrier or rate that is known to be this defect's, so these values are unchecked. Models of films' anneals and transistors' drift that were built on like calculations have missed their tests against measurements."}, "density_g/cm³": 5.92, "sites": "6 in 6 cells, each chosen at random, apart from its cell's others", "of_which_are_in_a_lower_form_of_their_cell,_to_which_the_defect_led,_and_needn't_be_typical": 1, "mean_gap_eV": {"r²SCAN": 0.94, "HSE06": 2.06, "DD-PBE0": 2.78, "HISS": 2.95, "HSE06, relaxed": 2.1}, "sites_that_trap_no_further_electrons_in_r²SCAN,_which_alone_searched_them": 0, "other_sites_by_their_stable_charge_at_the_conduction_edge,_before_any_hop": {"r²SCAN": {"+2": 6}, "HSE06": {"+2": 6}, "DD-PBE0": {"+2": 6}, "HISS": {"+2": 5, "0": 1}, "HSE06, relaxed": {"+2": 6}}, "sites_whose_lowest_way_out_found_in_r²SCAN_is_to_ionise,_by_charge": {"0": 1}, "the level (+2/0) from the conduction edge, in eV": {"sites": 6, "mean": {"r²SCAN": 0.73, "HSE06": 0.54, "DD-PBE0": 0.23, "HISS": 0.14, "HSE06, relaxed": 0.52}, "standard_deviation": {"r²SCAN": 0.14, "HSE06": 0.15, "DD-PBE0": 0.15, "HISS": 0.16, "HSE06, relaxed": 0.15}, "least": {"r²SCAN": 0.57, "HSE06": 0.37, "DD-PBE0": 0.05, "HISS": -0.09, "HSE06, relaxed": 0.35}, "most": {"r²SCAN": 0.89, "HSE06": 0.72, "DD-PBE0": 0.4, "HISS": 0.3, "HSE06, relaxed": 0.71}}, "the level (+2/0) from the conduction edge once each charge has made the most downhill of its lowest few hops, if any, in eV": {"sites": 5, "mean": {"r²SCAN": 0.76, "HSE06": 0.57, "DD-PBE0": 0.25, "HISS": 0.16, "HSE06, relaxed": 0.55}, "standard_deviation": {"r²SCAN": 0.12, "HSE06": 0.15, "DD-PBE0": 0.15, "HISS": 0.18, "HSE06, relaxed": 0.15}, "least": {"r²SCAN": 0.6, "HSE06": 0.37, "DD-PBE0": 0.05, "HISS": -0.09, "HSE06, relaxed": 0.35}, "most": {"r²SCAN": 0.89, "HSE06": 0.72, "DD-PBE0": 0.4, "HISS": 0.3, "HSE06, relaxed": 0.71}}, "the formation energy at charge +2, in eV": {"sites": 6, "mean": {"r²SCAN": 2.04, "HSE06": 2.22, "DD-PBE0": 2.84, "HISS": 3.05, "HSE06, relaxed": 2.26}, "standard_deviation": {"r²SCAN": 0.41, "HSE06": 0.42, "DD-PBE0": 0.42, "HISS": 0.48, "HSE06, relaxed": 0.41}, "least": {"r²SCAN": 1.45, "HSE06": 1.59, "DD-PBE0": 2.22, "HISS": 2.32, "HSE06, relaxed": 1.65}, "most": {"r²SCAN": 2.42, "HSE06": 2.66, "DD-PBE0": 3.3, "HISS": 3.6, "HSE06, relaxed": 2.69}}, "the formation energy at charge 0, in eV": {"sites": 6, "mean": {"r²SCAN": 3.49, "HSE06": 3.3, "DD-PBE0": 3.3, "HISS": 3.33, "HSE06, relaxed": 3.3}, "standard_deviation": {"r²SCAN": 0.37, "HSE06": 0.36, "DD-PBE0": 0.36, "HISS": 0.36, "HSE06, relaxed": 0.36}, "least": {"r²SCAN": 3.06, "HSE06": 2.85, "DD-PBE0": 2.84, "HISS": 2.82, "HSE06, relaxed": 2.85}, "most": {"r²SCAN": 4.09, "HSE06": 3.88, "DD-PBE0": 3.88, "HISS": 3.91, "HSE06, relaxed": 3.87}}, "the energy of filling the same site's vacancy from H₂, from charge 0 to 0, for each H and with electrons at the conduction edge, in eV": {"sites": 5, "mean": {"r²SCAN": -0.02, "HSE06": 0.0, "DD-PBE0": -0.01, "HISS": -0.2, "HSE06, relaxed": 0.01}, "standard_deviation": {"r²SCAN": 0.11, "HSE06": 0.14, "DD-PBE0": 0.14, "HISS": 0.18, "HSE06, relaxed": 0.13}, "least": {"r²SCAN": -0.15, "HSE06": -0.17, "DD-PBE0": -0.19, "HISS": -0.41, "HSE06, relaxed": -0.17}, "most": {"r²SCAN": 0.09, "HSE06": 0.15, "DD-PBE0": 0.14, "HISS": 0.03, "HSE06, relaxed": 0.15}}, "the energy of filling the same site's vacancy from H₂, from charge +2 to 0, for each H and with electrons at the conduction edge, in eV": {"sites": 5, "mean": {"r²SCAN": 0.34, "HSE06": 0.15, "DD-PBE0": -0.18, "HISS": -0.33, "HSE06, relaxed": 0.13}, "standard_deviation": {"r²SCAN": 0.17, "HSE06": 0.2, "DD-PBE0": 0.2, "HISS": 0.2, "HSE06, relaxed": 0.2}, "least": {"r²SCAN": 0.07, "HSE06": -0.17, "DD-PBE0": -0.5, "HISS": -0.64, "HSE06, relaxed": -0.18}, "most": {"r²SCAN": 0.52, "HSE06": 0.35, "DD-PBE0": 0.02, "HISS": -0.14, "HSE06, relaxed": 0.33}}, "the barrier of the lowest hop found at charge 0 (from two H on metals to one H on metal and a hydroxyl), in eV": {"sites": 5, "mean": {"HSE06": 1.19, "DD-PBE0": 1.21, "HISS": 1.47, "HSE06, relaxed": 1.19}, "standard_deviation": {"HSE06": 0.36, "DD-PBE0": 0.36, "HISS": 0.41, "HSE06, relaxed": 0.36}, "least": {"HSE06": 0.86, "DD-PBE0": 0.87, "HISS": 1.11, "HSE06, relaxed": 0.86}, "most": {"HSE06": 1.61, "DD-PBE0": 1.63, "HISS": 2.0, "HSE06, relaxed": 1.6}, "note": "In r²SCAN the hop is shallow at 4 of them, where a larger cell would probably lower its barrier."}, "log10 of the rate per second of the lowest hop found at charge 0 (from two H on metals to one H on metal and a hydroxyl), at 100 °C": {"sites": 5, "mean": {"HSE06": -0.9, "DD-PBE0": -1.1, "HISS": -4.6, "HSE06, relaxed": -0.9}, "standard_deviation": {"HSE06": 4.2, "DD-PBE0": 4.2, "HISS": 4.8, "HSE06, relaxed": 4.2}}, "log10 of the rate per second of the lowest hop found at charge 0 (from two H on metals to one H on metal and a hydroxyl), at 250 °C": {"sites": 5, "mean": {"HSE06": 3.1, "DD-PBE0": 3.0, "HISS": 0.5, "HSE06, relaxed": 3.2}, "standard_deviation": {"HSE06": 3.0, "DD-PBE0": 3.0, "HISS": 3.4, "HSE06, relaxed": 2.9}}, "log10 of the rate per second of the lowest hop found at charge 0 (from two H on metals to one H on metal and a hydroxyl), at 400 °C": {"sites": 5, "mean": {"HSE06": 5.5, "DD-PBE0": 5.4, "HISS": 3.4, "HSE06, relaxed": 5.5}, "standard_deviation": {"HSE06": 2.2, "DD-PBE0": 2.2, "HISS": 2.5, "HSE06, relaxed": 2.2}}, "the barrier of the lowest hop found at charge 0 (H moves among the metals), in eV": {"sites": 6, "mean": {"r²SCAN": 0.88, "HSE06": 0.93, "DD-PBE0": 0.94, "HISS": 1.1, "HSE06, relaxed": 0.92}, "standard_deviation": {"r²SCAN": 0.19, "HSE06": 0.22, "DD-PBE0": 0.22, "HISS": 0.24, "HSE06, relaxed": 0.22}, "least": {"r²SCAN": 0.57, "HSE06": 0.62, "DD-PBE0": 0.62, "HISS": 0.73, "HSE06, relaxed": 0.62}, "most": {"r²SCAN": 1.11, "HSE06": 1.22, "DD-PBE0": 1.22, "HISS": 1.44, "HSE06, relaxed": 1.21}, "note": "In r²SCAN the defect would probably ionise first at 1 of them."}, "log10 of the rate per second of the lowest hop found at charge 0 (H moves among the metals), at 100 °C": {"sites": 6, "mean": {"r²SCAN": 2.5, "HSE06": 1.9, "DD-PBE0": 1.7, "HISS": -0.5, "HSE06, relaxed": 1.9}, "standard_deviation": {"r²SCAN": 2.7, "HSE06": 3.2, "DD-PBE0": 3.1, "HISS": 3.2, "HSE06, relaxed": 3.2}}, "log10 of the rate per second of the lowest hop found at charge 0 (H moves among the metals), at 250 °C": {"sites": 6, "mean": {"r²SCAN": 5.7, "HSE06": 5.2, "DD-PBE0": 5.2, "HISS": 3.6, "HSE06, relaxed": 5.3}, "standard_deviation": {"r²SCAN": 2.1, "HSE06": 2.4, "DD-PBE0": 2.4, "HISS": 2.3, "HSE06, relaxed": 2.4}}, "log10 of the rate per second of the lowest hop found at charge 0 (H moves among the metals), at 400 °C": {"sites": 6, "mean": {"r²SCAN": 7.5, "HSE06": 7.1, "DD-PBE0": 7.1, "HISS": 5.8, "HSE06, relaxed": 7.2}, "standard_deviation": {"r²SCAN": 1.8, "HSE06": 2.0, "DD-PBE0": 2.0, "HISS": 1.9, "HSE06, relaxed": 2.0}}, "the barrier of the lowest hop found at charge 0 (from two H on metals to H₂), in eV": {"sites": 5, "mean": {"HSE06": 1.43, "DD-PBE0": 1.45, "HISS": 1.72, "HSE06, relaxed": 1.43}, "standard_deviation": {"HSE06": 0.26, "DD-PBE0": 0.26, "HISS": 0.28, "HSE06, relaxed": 0.25}, "least": {"HSE06": 1.12, "DD-PBE0": 1.15, "HISS": 1.43, "HSE06, relaxed": 1.13}, "most": {"HSE06": 1.78, "DD-PBE0": 1.8, "HISS": 2.17, "HSE06, relaxed": 1.76}, "note": "In r²SCAN the defect would probably ionise first at 1 of them, and the hop is shallow at 5 of them, where a larger cell would probably lower its barrier."}, "log10 of the rate per second of the lowest hop found at charge 0 (from two H on metals to H₂), at 100 °C": {"sites": 5, "mean": {"HSE06": -4.6, "DD-PBE0": -4.9, "HISS": -8.5, "HSE06, relaxed": -4.6}, "standard_deviation": {"HSE06": 3.2, "DD-PBE0": 3.2, "HISS": 3.4, "HSE06, relaxed": 3.1}}, "log10 of the rate per second of the lowest hop found at charge 0 (from two H on metals to H₂), at 250 °C": {"sites": 5, "mean": {"HSE06": 0.6, "DD-PBE0": 0.3, "HISS": -2.2, "HSE06, relaxed": 0.6}, "standard_deviation": {"HSE06": 2.3, "DD-PBE0": 2.3, "HISS": 2.4, "HSE06, relaxed": 2.2}}, "log10 of the rate per second of the lowest hop found at charge 0 (from two H on metals to H₂), at 400 °C": {"sites": 5, "mean": {"HSE06": 3.5, "DD-PBE0": 3.3, "HISS": 1.3, "HSE06, relaxed": 3.5}, "standard_deviation": {"HSE06": 1.8, "DD-PBE0": 1.8, "HISS": 1.9, "HSE06, relaxed": 1.7}}}